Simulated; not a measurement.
{"material": "ScIn₃ on GaP(001)", "family": "metallic compounds on III–V and II–VI semiconductors", "design": {"semiconductor": "GaP", "face": "(001)", "contact": "ScIn3"}, "name": "ScIn₃ on GaP(001)", "semiconductor": "GaP", "semiconductor_face": "(001)", "contact": "ScIn3", "contact_structure": "relaxed from COD 1539387", "contact_space_group": "Pm-3m", "spin": "none, so any magnetic order is left out", "terminating_element": null, "segregated_element": null, "method": "Periodic cells of alternating semiconductor and contact, each with two interfaces and its own orientation of the contact, which takes the strain. The learned potential PET-MAD chose each cell's endings and arrangement. Our DFT code then relaxed all but the semiconductor's middle in r²SCAN (PAW, 480 eV). A barrier joins r²SCAN's Fermi level to the bulk's HSE06 band edges through the electrostatic potential in that middle, with spin–orbit coupling in the valence edge. It and the interface energy are means of the cell's two interfaces. The interface energy is against the bulk semiconductor and the strained contact, whose strain energy is the learned potential's, at the chemical potentials given, which are in the middle of any range that is left free, and against the pure element for any added atoms. That with no reservoir has each cell at the potentials that favour it least, of those that the two crystals allow. A relaxation has settled once its forces are under 0.12 eV/Å and the next step promises under 0.03 eV, or once they are under 0.35 eV/Å and two steps have gained under 0.03 eV.", "check_against_measurements": {"summary": "This method failed its comparison with measurements on such contacts. Against 47 published barriers of cleanly laid contacts on III–V crystals, nearly all pure metals and two on an antimony-covered face, it was 0.30 eV off (root mean square), and 0.19 eV too low on average. The difference between two contacts on one crystal was 0.22 eV off, which is worse than the 0.17 eV of predicting none, though the difference between two semiconductors under one metal did beat that. These compounds, the ordered alloys and interface energies are unchecked. So these values are this method's, and aren't known to be a real contact's.", "properties": {}}, "notes": ["every interface is clean and at 0 K; the search lets the outer 3 to 4 Å of each crystal mix, which for a reactive metal can take up most or all of the contact, as that may be only 11 Å thick", "the search is short and can miss the lowest arrangement, and the barriers have no image lowering or band bending", "the k-mesh is shifted to leave out the zone's centre, so states at a band's very edge aren't sampled; a negative barrier means that the Fermi level lies in the band, and its size is rough", "VASP supplied the band edges' small steps from the k-mesh to the true extrema, and the spin–orbit shift"], "caution": "Some of these results are doubtful; see the notes after them.", "electron_barrier_eV": 0.85, "hole_barrier_eV": 1.38, "hse06_band_gap_eV": 2.23, "interface_energy_J_per_m2": 0.3, "interface_energy_with_no_reservoir_J_per_m2": 1.09, "values_are": "means over the cells", "cells_without_a_result": 0, "barrier_standard_error_eV": 0.08, "barrier_standard_error_is": "from the 0.14 eV by which such a contact's cells usually scatter", "chemical_potentials_against_the_elements_eV": {"Ga": -0.53, "P": -0.53, "Sc": -0.81, "In": -0.27}, "cells": [{"contact_face": "(100)", "contact_strains_percent": [-4.0, -4.0], "area_angstrom2": 74.3, "formula": "Ga40In35P45Sc20", "electron_barrier_eV": 0.96, "hole_barrier_eV": 1.27, "interface_energy_J_per_m2": -0.02, "rough_electron_barriers_at_the_semiconductors_upper_and_lower_faces_from_the_field_in_its_middle_eV": [0.9, 1.02], "k_mesh": [4, 4, 1], "largest_force_eV_per_angstrom": 0.066, "relaxation_settled": true, "thickest_mixed_layer_angstrom": 2.4, "contact_atoms": 55, "contact_atoms_over_3.6_angstrom_from_the_semiconductors": 38, "structure_from_the_learned_potential": {"lattice_angstrom": [[3.854, 7.707, 0.0], [-7.707, 3.854, 0.0], [-2.091, 4.154, 39.482]], "species": ["In", "In", "In", "In", "In", "In", "In", "In", "Sc", "Sc", "In", "Sc", "Sc", "Sc", "Sc", "P", "P", "P", "P", "P", "Ga", "Ga", "Ga", "Ga", "Ga", "P", "P", "P", "P", "P", "Ga", "Ga", "Ga", "Ga", "Ga", "P", "P", "P", "P", "P", "Ga", "Ga", "Ga", "Ga", "Ga", "P", "P", "P", "P", "P", "Ga", "Ga", "Ga", "Ga", "Ga", "P", "P", "P", "P", "P", "Ga", "Ga", "Ga", "Ga", "Ga", "P", "P", "P", "P", "P", "Ga", "Ga", "Ga", "Ga", "Ga", "P", "P", "P", "P", "P", "Ga", "Ga", "Ga", "Ga", "Ga", "P", "P", "P", "P", "P", "Ga", "Ga", "Ga", "Ga", "Ga", "Sc", "P", "P", "P", "P", "P", "In", "Sc", "In", "Sc", "Sc", "Sc", "Sc", "In", "In", "In", "In", "In", "In", "In", "In", "Sc", "Sc", "Sc", "Sc", "In", "In", "In", "In", "In", "In", "In", "In", "In", "In", "In", "In", "Sc", "Sc", "Sc", "Sc", "In", "In", "In", "In"], "cartesian_positions_angstrom": [[-1.999, 6.798, -14.349], [0.919, 7.867, -14.303], [-2.917, 9.857, -14.258], [-3.928, 3.152, -14.201], [1.887, 4.996, -14.203], [-4.922, 5.933, -14.169], [-0.034, 1.113, -14.103], [-0.997, 4.002, -14.183], [-3.693, 7.932, -12.175], [-2.132, 2.051, -12.11], [-0.699, 7.855, -11.691], [0.824, 3.404, -11.786], [2.34, 6.779, -11.716], [-5.903, 3.62, -11.612], [-2.316, 5.142, -11.59], [-4.756, 5.883, -11.03], [-0.291, 1.486, -10.383], [0.243, 5.623, -10.513], [-3.918, 2.315, -10.243], [-3.703, 9.506, -10.182], [-5.957, 5.747, -8.964], [-2.016, 5.828, -8.998], [-1.995, 1.937, -8.805], [1.974, 5.752, -8.84], [-1.895, 9.66, -8.722], [1.906, 3.804, -7.546], [-1.882, 3.902, -7.51], [-5.777, 3.917, -7.466], [1.881, 7.686, -7.486], [-1.876, 7.681, -7.486], [0.001, 7.699, -6.091], [-3.807, 3.871, -6.13], [-3.849, 7.693, -6.152], [-0.022, 0.011, -6.123], [0.007, 3.852, -6.122], [-3.854, 1.927, -4.769], [-3.854, 5.781, -4.769], [-3.854, 9.634, -4.769], [0.0, 1.927, -4.769], [0.0, 5.781, -4.769], [1.927, 5.781, -3.406], [-1.927, 1.927, -3.406], [-1.927, 5.781, -3.406], [-1.927, 9.634, -3.406], [-5.781, 5.781, -3.406], [1.927, 7.708, -2.044], [-1.927, 3.854, -2.044], [-1.927, 7.708, -2.044], [-5.781, 3.854, -2.044], [1.927, 3.854, -2.044], [-3.854, 7.708, -0.681], [0.0, 0.0, -0.681], [0.0, 3.854, -0.681], [0.0, 7.708, -0.681], [-3.854, 3.854, -0.681], [-3.854, 9.634, 0.681], [0.0, 1.927, 0.681], [0.0, 5.781, 0.681], [0.0, 9.634, 0.681], [-3.854, 5.781, 0.681], [-1.927, 5.781, 2.044], [-1.927, 9.634, 2.044], [-5.781, 5.781, 2.044], [1.927, 5.781, 2.044], [-1.927, 1.927, 2.044], [-1.927, 7.708, 3.406], [-5.781, 3.854, 3.406], [1.927, 3.854, 3.406], [1.927, 7.708, 3.406], [-1.927, 3.854, 3.406], [0.0, 3.854, 4.769], [0.0, 7.708, 4.769], [-3.854, 3.854, 4.769], [-3.854, 7.708, 4.769], [-3.854, 11.561, 4.769], [-0.002, 5.778, 6.157], [-0.034, 9.629, 6.153], [-3.816, 5.778, 6.124], [-3.866, 9.638, 6.121], [0.008, 1.931, 6.145], [1.938, 5.793, 7.475], [-5.727, 5.756, 7.46], [-1.941, 1.993, 7.465], [-1.984, 9.627, 7.51], [-1.919, 5.729, 7.528], [-2.003, 7.665, 8.845], [-5.805, 3.864, 8.858], [-5.745, 7.695, 8.877], [1.966, 7.791, 8.91], [-1.936, 3.82, 8.942], [-0.102, 7.78, 10.162], [0.134, 0.824, 10.234], [-3.911, 3.689, 10.252], [0.01, 3.459, 10.287], [-3.77, 7.504, 10.436], [2.311, 5.826, 10.655], [-0.068, 5.838, 11.522], [-4.172, 5.53, 11.724], [-0.388, 9.507, 11.721], [-3.992, 11.094, 12.192], [-1.122, 2.511, 13.083], [-4.768, 8.091, 13.148], [-6.492, 5.365, 13.148], [-2.085, 6.712, 13.27], [1.4, 7.999, 13.29], [-3.308, 3.67, 13.312], [-2.244, 9.744, 13.529], [0.044, 4.595, 13.727], [-5.068, 4.277, 15.698], [-1.202, 2.372, 15.765], [-4.048, 11.093, 15.762], [-0.239, 9.163, 15.774], [-2.185, 5.251, 15.876], [-5.981, 7.11, 15.9], [0.823, 6.339, 15.914], [-3.16, 8.175, 15.978], [-2.13, 10.107, 18.275], [1.724, 8.235, 18.221], [-4.053, 6.269, 18.234], [-0.223, 4.332, 18.187], [-6.942, 5.263, 18.168], [-3.14, 3.371, 18.159], [-5.039, 9.19, 18.22], [-1.149, 7.234, 18.19], [-5.027, 4.349, 20.537], [-1.177, 2.43, 20.506], [-3.097, 8.194, 20.574], [0.744, 6.28, 20.554], [-4.061, 11.099, 20.556], [-0.209, 9.158, 20.568], [-5.999, 7.235, 20.516], [-2.131, 5.313, 20.54], [-2.121, 10.118, 22.858], [1.731, 8.218, 22.821], [-4.068, 6.258, 22.836], [-0.218, 4.347, 22.834], [-6.95, 5.323, 22.924], [-3.075, 3.386, 22.928], [-5.049, 9.132, 22.878], [-1.176, 7.22, 22.968]]}, "structure_relaxed_in_r2scan": {"lattice_angstrom": [[3.854, 7.707, 0.0], [-7.707, 3.854, 0.0], [-2.062, 4.159, 39.563]], "species": ["In", "In", "In", "In", "In", "In", "In", "In", "Sc", "Sc", "In", "Sc", "Sc", "Sc", "Sc", "P", "P", "P", "P", "P", "Ga", "Ga", "Ga", "Ga", "Ga", "P", "P", "P", "P", "P", "Ga", "Ga", "Ga", "Ga", "Ga", "P", "P", "P", "P", "P", "Ga", "Ga", "Ga", "Ga", "Ga", "P", "P", "P", "P", "P", "Ga", "Ga", "Ga", "Ga", "Ga", "P", "P", "P", "P", "P", "Ga", "Ga", "Ga", "Ga", "Ga", "P", "P", "P", "P", "P", "Ga", "Ga", "Ga", "Ga", "Ga", "P", "P", "P", "P", "P", "Ga", "Ga", "Ga", "Ga", "Ga", "P", "P", "P", "P", "P", "Ga", "Ga", "Ga", "Ga", "Ga", "Sc", "P", "P", "P", "P", "P", "In", "Sc", "In", "Sc", "Sc", "Sc", "Sc", "In", "In", "In", "In", "In", "In", "In", "In", "Sc", "Sc", "Sc", "Sc", "In", "In", "In", "In", "In", "In", "In", "In", "In", "In", "In", "In", "Sc", "Sc", "Sc", "Sc", "In", "In", "In", "In"], "cartesian_positions_angstrom": [[-2.016, 6.796, -14.379], [0.868, 7.875, -14.29], [-2.927, 9.846, -14.286], [-3.959, 3.166, -14.206], [1.866, 4.999, -14.222], [-4.98, 5.944, -14.243], [-0.065, 1.076, -14.132], [-1.009, 3.984, -14.198], [-3.702, 7.915, -12.224], [-2.157, 2.063, -12.117], [-0.745, 7.863, -11.633], [0.838, 3.353, -11.819], [2.332, 6.77, -11.729], [-5.93, 3.619, -11.594], [-2.292, 5.173, -11.565], [-4.764, 5.88, -11.025], [-0.292, 1.45, -10.396], [0.27, 5.567, -10.527], [-3.904, 2.351, -10.231], [-3.703, 9.51, -10.188], [-5.942, 5.777, -8.966], [-2.015, 5.792, -8.986], [-1.99, 1.936, -8.815], [1.976, 5.765, -8.855], [-1.887, 9.67, -8.735], [1.914, 3.826, -7.527], [-1.885, 3.886, -7.493], [-5.781, 3.922, -7.47], [1.885, 7.692, -7.485], [-1.882, 7.673, -7.502], [-0.005, 7.697, -6.106], [-3.818, 3.865, -6.134], [-3.841, 7.696, -6.158], [-0.02, 0.012, -6.132], [0.008, 3.854, -6.124], [-3.854, 1.927, -4.769], [-3.854, 5.781, -4.769], [-3.854, 9.634, -4.769], [0.0, 1.927, -4.769], [0.0, 5.781, -4.769], [1.927, 5.781, -3.406], [-1.927, 1.927, -3.406], [-1.927, 5.781, -3.406], [-1.927, 9.634, -3.406], [-5.781, 5.781, -3.406], [1.927, 7.708, -2.044], [-1.927, 3.854, -2.044], [-1.927, 7.708, -2.044], [-5.781, 3.854, -2.044], [1.927, 3.854, -2.044], [-3.854, 7.708, -0.681], [0.0, 0.0, -0.681], [0.0, 3.854, -0.681], [0.0, 7.708, -0.681], [-3.854, 3.854, -0.681], [-3.854, 9.634, 0.681], [0.0, 1.927, 0.681], [0.0, 5.781, 0.681], [0.0, 9.634, 0.681], [-3.854, 5.781, 0.681], [-1.927, 5.781, 2.044], [-1.927, 9.634, 2.044], [-5.781, 5.781, 2.044], [1.927, 5.781, 2.044], [-1.927, 1.927, 2.044], [-1.927, 7.708, 3.406], [-5.781, 3.854, 3.406], [1.927, 3.854, 3.406], [1.927, 7.708, 3.406], [-1.927, 3.854, 3.406], [0.0, 3.854, 4.769], [0.0, 7.708, 4.769], [-3.854, 3.854, 4.769], [-3.854, 7.708, 4.769], [-3.854, 11.561, 4.769], [0.008, 5.776, 6.141], [-0.026, 9.633, 6.139], [-3.808, 5.777, 6.119], [-3.864, 9.635, 6.118], [0.018, 1.928, 6.145], [1.938, 5.769, 7.489], [-5.711, 5.756, 7.476], [-1.942, 1.98, 7.472], [-1.975, 9.624, 7.506], [-1.901, 5.721, 7.525], [-1.964, 7.663, 8.816], [-5.767, 3.852, 8.849], [-5.723, 7.688, 8.878], [1.979, 7.758, 8.887], [-1.912, 3.816, 8.939], [-0.074, 7.78, 10.145], [0.123, 0.763, 10.168], [-3.884, 3.714, 10.256], [0.036, 3.409, 10.292], [-3.681, 7.6, 10.47], [2.245, 5.747, 10.724], [-0.14, 5.84, 11.481], [-4.179, 5.586, 11.698], [-0.339, 9.51, 11.69], [-4.015, 11.107, 12.149], [-1.123, 2.528, 13.116], [-4.801, 8.159, 13.337], [-6.489, 5.391, 13.045], [-2.047, 6.779, 13.183], [1.379, 8.019, 13.286], [-3.316, 3.704, 13.247], [-2.267, 9.739, 13.477], [0.036, 4.627, 13.702], [-5.08, 4.282, 15.636], [-1.231, 2.406, 15.778], [-4.051, 11.128, 15.799], [-0.254, 9.173, 15.763], [-2.213, 5.28, 15.817], [-6.002, 7.116, 15.913], [0.8, 6.353, 15.916], [-3.145, 8.181, 15.984], [-2.14, 10.129, 18.286], [1.703, 8.227, 18.228], [-4.068, 6.253, 18.237], [-0.254, 4.328, 18.179], [-6.945, 5.266, 18.18], [-3.163, 3.377, 18.132], [-5.047, 9.178, 18.218], [-1.17, 7.237, 18.212], [-5.021, 4.337, 20.555], [-1.196, 2.426, 20.503], [-3.1, 8.198, 20.601], [0.74, 6.273, 20.568], [-4.074, 11.098, 20.574], [-0.222, 9.152, 20.576], [-6.014, 7.228, 20.532], [-2.14, 5.296, 20.564], [-2.121, 10.103, 22.925], [1.717, 8.214, 22.851], [-4.078, 6.261, 22.888], [-0.227, 4.329, 22.847], [-6.949, 5.32, 22.944], [-3.092, 3.383, 22.976], [-5.05, 9.136, 22.907], [-1.193, 7.204, 22.967]]}}, {"contact_face": "(110)", "contact_strains_percent": [5.1, -0.9], "area_angstrom2": 89.1, "formula": "Ga48In37P54Sc18", "electron_barrier_eV": 0.71, "hole_barrier_eV": 1.53, "interface_energy_J_per_m2": 0.48, "k_mesh": [4, 2, 1], "largest_force_eV_per_angstrom": 0.087, "relaxation_settled": true, "thickest_mixed_layer_angstrom": 0.0, "contact_atoms": 55, "contact_atoms_over_3.6_angstrom_from_the_semiconductors": 36, "structure_from_the_learned_potential": {"lattice_angstrom": [[7.707, 0.0, 0.0], [0.0, 11.561, 0.0], [-3.26, -4.877, 37.962]], "species": ["Sc", "In", "In", "Sc", "Sc", "In", "In", "In", "In", "In", "In", "In", "In", "In", "Sc", "Sc", "Sc", "Sc", "P", "P", "P", "P", "P", "P", "Ga", "Ga", "Ga", "Ga", "Ga", "Ga", "P", "P", "P", "P", "P", "P", "Ga", "Ga", "Ga", "Ga", "Ga", "Ga", "P", "P", "P", "P", "P", "P", "Ga", "Ga", "Ga", "Ga", "Ga", "Ga", "P", "P", "P", "P", "P", "P", "Ga", "Ga", "Ga", "Ga", "Ga", "Ga", "P", "P", "P", "P", "P", "P", "Ga", "Ga", "Ga", "Ga", "Ga", "Ga", "P", "P", "P", "P", "P", "P", "Ga", "Ga", "Ga", "Ga", "Ga", "Ga", "P", "P", "P", "P", "P", "P", "Ga", "Ga", "Ga", "Ga", "Ga", "Ga", "P", "P", "P", "P", "P", "P", "Ga", "Ga", "Ga", "Ga", "Ga", "Ga", "P", "P", "P", "P", "P", "P", "Sc", "Sc", "Sc", "Sc", "In", "Sc", "In", "In", "In", "In", "In", "In", "In", "Sc", "Sc", "In", "In", "In", "Sc", "In", "In", "In", "In", "In", "In", "Sc", "Sc", "Sc", "In", "In", "In", "In", "In", "In", "In", "In", "In"], "cartesian_positions_angstrom": [[7.005, 4.284, -15.143], [4.52, 2.358, -15.08], [7.009, 10.16, -14.912], [4.483, 8.04, -15.08], [1.9, 0.444, -15.068], [1.903, 6.192, -14.873], [4.476, 5.175, -13.555], [4.426, 11.209, -13.522], [1.984, 9.308, -13.509], [7.185, 1.555, -13.342], [7.063, 7.508, -13.329], [2.572, 2.675, -12.846], [0.562, 4.702, -12.543], [4.43, 7.982, -12.032], [1.894, 11.568, -11.316], [5.801, 11.549, -10.926], [1.492, 7.704, -11.037], [5.646, 3.685, -11.224], [3.9, 1.867, -10.409], [7.619, 1.914, -10.35], [3.877, 5.735, -10.466], [0.027, 9.715, -10.33], [7.692, 5.784, -10.246], [3.792, 9.778, -10.226], [1.913, 1.98, -8.938], [5.68, 5.876, -8.926], [5.8, 9.591, -8.806], [1.985, 5.624, -8.922], [1.882, 9.69, -8.732], [5.801, 1.901, -8.729], [5.769, 3.91, -7.522], [1.931, 7.644, -7.547], [5.774, 11.526, -7.429], [1.949, 3.816, -7.488], [1.924, 0.074, -7.474], [5.785, 7.696, -7.48], [3.837, 0.006, -6.092], [3.868, 3.847, -6.112], [3.839, 7.71, -6.126], [0.01, 0.007, -6.092], [-0.002, 3.858, -6.132], [0.024, 7.7, -6.125], [3.854, 1.927, -4.769], [3.854, 5.781, -4.769], [3.854, 9.634, -4.769], [0.0, 1.927, -4.769], [0.0, 5.781, -4.769], [0.0, 9.634, -4.769], [5.781, 9.634, -3.406], [5.781, 1.927, -3.406], [5.781, 5.781, -3.406], [1.927, 9.634, -3.406], [1.927, 1.927, -3.406], [1.927, 5.781, -3.406], [5.781, 0.0, -2.044], [5.781, 3.854, -2.044], [5.781, 7.708, -2.044], [1.927, 0.0, -2.044], [1.927, 3.854, -2.044], [1.927, 7.708, -2.044], [0.0, 7.708, -0.681], [0.0, 0.0, -0.681], [0.0, 3.854, -0.681], [3.854, 7.708, -0.681], [3.854, 0.0, -0.681], [3.854, 3.854, -0.681], [0.0, 9.634, 0.681], [0.0, 1.927, 0.681], [0.0, 5.781, 0.681], [3.854, 9.634, 0.681], [3.854, 1.927, 0.681], [3.854, 5.781, 0.681], [1.927, 5.781, 2.044], [1.927, 9.634, 2.044], [1.927, 1.927, 2.044], [5.781, 5.781, 2.044], [5.781, 9.634, 2.044], [5.781, 1.927, 2.044], [1.927, 7.708, 3.406], [1.927, 0.0, 3.406], [1.927, 3.854, 3.406], [5.781, 7.708, 3.406], [5.781, 0.0, 3.406], [5.781, 3.854, 3.406], [3.854, 3.854, 4.769], [3.854, 7.708, 4.769], [3.854, 0.0, 4.769], [7.708, 3.854, 4.769], [7.708, 7.708, 4.769], [7.708, 0.0, 4.769], [3.868, 5.773, 6.129], [3.826, 9.642, 6.129], [3.847, 1.928, 6.176], [7.697, 5.764, 6.135], [7.734, 9.642, 6.136], [7.71, 1.93, 6.168], [5.775, 9.616, 7.403], [1.934, 5.781, 7.437], [5.779, 5.75, 7.494], [5.786, 1.987, 7.52], [1.933, 9.662, 7.528], [1.917, 1.879, 7.54], [5.768, 11.538, 8.772], [5.805, 7.715, 8.778], [1.921, 7.688, 8.809], [1.942, 3.864, 8.844], [5.741, 3.888, 8.972], [1.93, 11.546, 8.999], [3.886, 7.604, 10.089], [7.701, 7.734, 10.16], [7.526, 11.437, 10.232], [4.031, -0.006, 10.271], [0.096, 3.99, 10.198], [3.698, 3.82, 10.342], [3.864, 9.521, 11.595], [7.676, 2.007, 11.645], [7.721, 5.91, 11.755], [3.858, 5.894, 11.772], [7.695, 9.514, 11.811], [3.929, 1.836, 11.883], [1.831, 11.626, 12.023], [5.756, 4.036, 12.102], [5.792, 7.697, 12.62], [2.007, 7.737, 12.481], [1.352, 3.282, 13.595], [6.174, 1.23, 13.675], [3.83, 10.672, 14.021], [6.519, 9.821, 14.959], [1.124, 6.169, 14.976], [1.164, 0.323, 15.04], [3.85, 7.785, 15.031], [6.359, 4.194, 15.042], [3.782, 2.33, 15.184], [6.369, 7.079, 16.645], [1.256, 3.234, 16.724], [1.287, 9.023, 16.531], [3.774, 5.144, 16.585], [6.361, 1.33, 16.738], [3.78, 11.016, 16.896], [3.797, 8.037, 18.17], [6.33, 4.212, 18.187], [1.18, 0.348, 18.202], [6.378, 9.948, 18.208], [1.234, 6.14, 18.167], [3.776, 2.316, 18.335], [1.262, 9.046, 19.728], [3.807, 5.198, 19.816], [6.333, 1.312, 19.851], [3.807, 10.961, 19.838], [6.383, 7.115, 19.776], [1.192, 3.283, 19.815], [1.224, 6.136, 21.349], [3.794, 2.318, 21.456], [6.371, 9.986, 21.472], [3.789, 8.053, 21.385], [6.319, 4.199, 21.417], [1.179, 0.351, 21.317]]}, "structure_relaxed_in_r2scan": {"lattice_angstrom": [[7.707, 0.0, 0.0], [0.0, 11.561, 0.0], [-3.277, -4.845, 38.044]], "species": ["Sc", "In", "In", "Sc", "Sc", "In", "In", "In", "In", "In", "In", "In", "In", "In", "Sc", "Sc", "Sc", "Sc", "P", "P", "P", "P", "P", "P", "Ga", "Ga", "Ga", "Ga", "Ga", "Ga", "P", "P", "P", "P", "P", "P", "Ga", "Ga", "Ga", "Ga", "Ga", "Ga", "P", "P", "P", "P", "P", "P", "Ga", "Ga", "Ga", "Ga", "Ga", "Ga", "P", "P", "P", "P", "P", "P", "Ga", "Ga", "Ga", "Ga", "Ga", "Ga", "P", "P", "P", "P", "P", "P", "Ga", "Ga", "Ga", "Ga", "Ga", "Ga", "P", "P", "P", "P", "P", "P", "Ga", "Ga", "Ga", "Ga", "Ga", "Ga", "P", "P", "P", "P", "P", "P", "Ga", "Ga", "Ga", "Ga", "Ga", "Ga", "P", "P", "P", "P", "P", "P", "Ga", "Ga", "Ga", "Ga", "Ga", "Ga", "P", "P", "P", "P", "P", "P", "Sc", "Sc", "Sc", "Sc", "In", "Sc", "In", "In", "In", "In", "In", "In", "In", "Sc", "Sc", "In", "In", "In", "Sc", "In", "In", "In", "In", "In", "In", "Sc", "Sc", "Sc", "In", "In", "In", "In", "In", "In", "In", "In", "In"], "cartesian_positions_angstrom": [[7.044, 4.218, -15.206], [4.51, 2.311, -15.12], [6.991, 10.142, -14.987], [4.478, 8.013, -15.111], [1.885, 0.44, -15.105], [1.931, 6.138, -14.931], [4.523, 5.089, -13.599], [4.418, 11.126, -13.562], [1.934, 9.309, -13.535], [7.097, 1.456, -13.402], [7.088, 7.505, -13.364], [2.536, 2.648, -12.886], [0.513, 4.679, -12.557], [4.371, 7.908, -12.111], [1.885, 11.532, -11.4], [5.778, 11.594, -10.979], [1.433, 7.751, -11.063], [5.627, 3.71, -11.165], [3.874, 1.872, -10.4], [7.632, 1.925, -10.342], [3.885, 5.745, -10.413], [0.029, 9.751, -10.318], [7.708, 5.778, -10.232], [3.778, 9.759, -10.27], [1.899, 1.984, -8.938], [5.701, 5.904, -8.924], [5.766, 9.605, -8.846], [1.993, 5.65, -8.915], [1.896, 9.705, -8.756], [5.81, 1.902, -8.751], [5.773, 3.912, -7.53], [1.926, 7.664, -7.542], [5.775, 11.532, -7.442], [1.953, 3.824, -7.481], [1.932, 0.077, -7.471], [5.788, 7.724, -7.47], [3.843, 0.003, -6.113], [3.875, 3.848, -6.134], [3.832, 7.712, -6.145], [0.01, 0.006, -6.118], [-0.005, 3.858, -6.155], [0.03, 7.703, -6.142], [3.854, 1.927, -4.769], [3.854, 5.781, -4.769], [3.854, 9.634, -4.769], [0.0, 1.927, -4.769], [0.0, 5.781, -4.769], [0.0, 9.634, -4.769], [5.781, 9.634, -3.406], [5.781, 1.927, -3.406], [5.781, 5.781, -3.406], [1.927, 9.634, -3.406], [1.927, 1.927, -3.406], [1.927, 5.781, -3.406], [5.781, 0.0, -2.044], [5.781, 3.854, -2.044], [5.781, 7.708, -2.044], [1.927, 0.0, -2.044], [1.927, 3.854, -2.044], [1.927, 7.708, -2.044], [0.0, 7.708, -0.681], [0.0, 0.0, -0.681], [0.0, 3.854, -0.681], [3.854, 7.708, -0.681], [3.854, 0.0, -0.681], [3.854, 3.854, -0.681], [0.0, 9.634, 0.681], [0.0, 1.927, 0.681], [0.0, 5.781, 0.681], [3.854, 9.634, 0.681], [3.854, 1.927, 0.681], [3.854, 5.781, 0.681], [1.927, 5.781, 2.044], [1.927, 9.634, 2.044], [1.927, 1.927, 2.044], [5.781, 5.781, 2.044], [5.781, 9.634, 2.044], [5.781, 1.927, 2.044], [1.927, 7.708, 3.406], [1.927, 0.0, 3.406], [1.927, 3.854, 3.406], [5.781, 7.708, 3.406], [5.781, 0.0, 3.406], [5.781, 3.854, 3.406], [3.854, 3.854, 4.769], [3.854, 7.708, 4.769], [3.854, 0.0, 4.769], [7.708, 3.854, 4.769], [7.708, 7.708, 4.769], [7.708, 0.0, 4.769], [3.87, 5.775, 6.113], [3.832, 9.638, 6.118], [3.848, 1.924, 6.152], [7.702, 5.767, 6.123], [7.738, 9.637, 6.125], [7.709, 1.928, 6.15], [5.78, 9.612, 7.416], [1.941, 5.776, 7.449], [5.779, 5.74, 7.499], [5.782, 1.978, 7.522], [1.939, 9.651, 7.542], [1.92, 1.871, 7.542], [5.77, 11.531, 8.77], [5.797, 7.708, 8.77], [1.925, 7.673, 8.811], [1.946, 3.855, 8.828], [5.737, 3.87, 8.938], [1.939, 11.541, 8.97], [3.887, 7.611, 10.115], [7.69, 7.71, 10.158], [7.533, 11.42, 10.232], [4.024, -0.051, 10.276], [0.086, 3.964, 10.181], [3.7, 3.79, 10.35], [3.857, 9.505, 11.626], [7.736, 2.045, 11.666], [7.698, 5.886, 11.701], [3.858, 5.876, 11.763], [7.704, 9.442, 11.8], [3.969, 1.761, 11.922], [1.789, 11.594, 11.997], [5.751, 4.018, 12.094], [5.774, 7.677, 12.671], [1.996, 7.641, 12.473], [1.313, 3.307, 13.691], [6.221, 1.3, 13.7], [3.86, 10.831, 13.956], [6.475, 9.838, 14.998], [1.107, 6.226, 15.0], [1.142, 0.288, 15.026], [3.814, 7.823, 15.019], [6.282, 4.374, 15.017], [3.816, 2.397, 15.202], [6.358, 7.102, 16.688], [1.238, 3.221, 16.74], [1.283, 9.011, 16.56], [3.742, 5.174, 16.64], [6.384, 1.352, 16.754], [3.783, 11.045, 16.861], [3.788, 8.046, 18.165], [6.329, 4.229, 18.197], [1.195, 0.36, 18.218], [6.369, 9.984, 18.215], [1.217, 6.17, 18.169], [3.787, 2.318, 18.337], [1.252, 9.047, 19.752], [3.784, 5.214, 19.839], [6.364, 1.334, 19.88], [3.797, 10.947, 19.83], [6.369, 7.132, 19.809], [1.216, 3.307, 19.854], [1.207, 6.168, 21.384], [3.808, 2.308, 21.489], [6.378, 10.007, 21.494], [3.768, 8.046, 21.412], [6.312, 4.209, 21.45], [1.207, 0.362, 21.367]]}}, {"contact_face": "(210)", "contact_strains_percent": [5.1, -5.9], "area_angstrom2": 89.1, "formula": "Ga48In36P54Sc17", "electron_barrier_eV": 0.89, "hole_barrier_eV": 1.34, "interface_energy_J_per_m2": 0.44, "rough_electron_barriers_at_the_semiconductors_upper_and_lower_faces_from_the_field_in_its_middle_eV": [0.98, 0.81], "k_mesh": [4, 4, 1], "largest_force_eV_per_angstrom": 0.044, "relaxation_settled": true, "thickest_mixed_layer_angstrom": 0.8, "contact_atoms": 53, "contact_atoms_over_3.6_angstrom_from_the_semiconductors": 33, "structure_from_the_learned_potential": {"lattice_angstrom": [[3.854, 7.707, 0.0], [-7.707, 7.707, 0.0], [2.445, -3.893, 37.29]], "species": ["In", "In", "In", "In", "Sc", "Sc", "In", "In", "In", "In", "In", "In", "In", "In", "Sc", "Sc", "Sc", "Sc", "P", "P", "P", "P", "P", "P", "Ga", "Ga", "Ga", "Ga", "Ga", "Ga", "P", "P", "P", "P", "P", "P", "Ga", "Ga", "Ga", "Ga", "Ga", "Ga", "P", "P", "P", "P", "P", "P", "Ga", "Ga", "Ga", "Ga", "Ga", "Ga", "P", "P", "P", "P", "P", "P", "Ga", "Ga", "Ga", "Ga", "Ga", "Ga", "P", "P", "P", "P", "P", "P", "Ga", "Ga", "Ga", "Ga", "Ga", "Ga", "P", "P", "P", "P", "P", "P", "Ga", "Ga", "Ga", "Ga", "Ga", "Ga", "P", "P", "P", "P", "P", "P", "Ga", "Ga", "Ga", "Ga", "Ga", "Ga", "P", "P", "P", "P", "P", "P", "Ga", "Ga", "Ga", "Ga", "Ga", "Ga", "Sc", "P", "P", "P", "P", "P", "P", "Sc", "In", "Sc", "Sc", "In", "In", "In", "In", "In", "Sc", "In", "In", "In", "In", "Sc", "Sc", "In", "In", "In", "In", "In", "In", "Sc", "Sc", "In", "In", "In", "In", "In", "In", "Sc", "Sc", "In", "In"], "cartesian_positions_angstrom": [[-5.681, 8.394, -15.492], [-0.075, 8.456, -15.287], [-3.674, 12.268, -15.468], [-1.953, 4.591, -15.115], [2.854, 7.23, -14.627], [1.102, 3.452, -14.574], [-2.882, 7.277, -14.081], [-1.074, 11.015, -13.979], [-1.878, 13.795, -13.298], [1.94, 9.802, -13.474], [-3.961, 9.901, -13.08], [0.056, 6.085, -13.208], [-6.868, 8.764, -12.602], [-4.764, 12.703, -12.58], [-1.846, 3.929, -11.147], [-1.964, 7.751, -11.145], [2.013, 7.747, -11.106], [-1.933, 11.618, -10.995], [0.004, 9.653, -10.412], [-3.729, 5.792, -10.442], [-0.135, 2.026, -10.286], [-3.649, 9.638, -10.299], [-3.914, 13.576, -10.266], [-0.102, 5.853, -10.335], [-5.758, 9.662, -9.046], [-5.681, 5.923, -8.925], [-2.003, 1.9, -8.751], [-1.97, 5.788, -8.762], [1.88, 5.656, -8.867], [-1.817, 9.629, -8.737], [-1.899, 11.64, -7.526], [1.899, 7.634, -7.489], [-5.772, 7.785, -7.558], [-5.79, 11.489, -7.52], [-1.931, 3.843, -7.439], [-1.92, 7.705, -7.41], [0.01, -0.001, -6.146], [0.028, 3.843, -6.112], [0.017, 7.7, -6.084], [-3.869, 3.863, -6.1], [-3.889, 7.717, -6.113], [-3.857, 11.568, -6.147], [0.0, 1.927, -4.769], [0.0, 5.781, -4.769], [0.0, 9.634, -4.769], [-3.854, 5.781, -4.769], [-3.854, 9.634, -4.769], [-3.854, 13.488, -4.769], [-5.781, 5.781, -3.406], [-5.781, 9.634, -3.406], [1.927, 5.781, -3.406], [-1.927, 1.927, -3.406], [-1.927, 5.781, -3.406], [-1.927, 9.634, -3.406], [-5.781, 7.708, -2.044], [1.927, 3.854, -2.044], [1.927, 7.708, -2.044], [-1.927, 3.854, -2.044], [-1.927, 7.708, -2.044], [-1.927, 11.561, -2.044], [-3.854, 3.854, -0.681], [-3.854, 7.708, -0.681], [-3.854, 11.561, -0.681], [0.0, 0.0, -0.681], [0.0, 3.854, -0.681], [0.0, 7.708, -0.681], [-3.854, 5.781, 0.681], [-3.854, 9.634, 0.681], [-3.854, 13.488, 0.681], [0.0, 1.927, 0.681], [0.0, 5.781, 0.681], [0.0, 9.634, 0.681], [1.927, 9.634, 2.044], [-1.927, 5.781, 2.044], [-1.927, 9.634, 2.044], [-5.781, 5.781, 2.044], [-5.781, 9.634, 2.044], [1.927, 5.781, 2.044], [-1.927, 3.854, 3.406], [-1.927, 7.708, 3.406], [-1.927, 11.561, 3.406], [-5.781, 7.708, 3.406], [1.927, 3.854, 3.406], [1.927, 7.708, 3.406], [0.0, 0.0, 4.769], [0.0, 3.854, 4.769], [0.0, 7.708, 4.769], [-3.854, 3.854, 4.769], [-3.854, 7.708, 4.769], [-3.854, 11.561, 4.769], [-0.015, 1.931, 6.117], [-0.008, 5.787, 6.14], [0.054, 9.623, 6.159], [-3.855, 5.778, 6.128], [-3.841, 9.638, 6.152], [-3.912, 13.482, 6.129], [-1.966, 13.416, 7.411], [-5.817, 9.688, 7.45], [-1.929, 5.828, 7.495], [-1.879, 9.597, 7.49], [1.887, 5.768, 7.537], [-1.869, 1.948, 7.562], [-5.844, 7.68, 8.714], [-1.912, 11.526, 8.828], [-1.877, 3.926, 8.873], [-1.799, 7.718, 8.9], [1.847, 3.846, 8.914], [2.039, 7.694, 8.952], [-3.923, 7.583, 9.884], [-3.888, 11.301, 10.129], [-3.807, 4.007, 10.176], [-3.715, 14.974, 10.213], [-0.039, 4.104, 10.345], [1.239, 8.021, 11.137], [-1.777, 7.783, 11.539], [-3.987, 9.369, 11.561], [-3.706, 5.896, 11.586], [-0.141, 9.865, 11.636], [-3.633, 13.05, 11.668], [0.227, 6.031, 11.857], [3.293, 8.141, 12.433], [-5.712, 7.142, 12.619], [-0.3, 3.032, 12.684], [-2.269, 11.035, 12.777], [2.344, 5.836, 13.508], [-5.319, 10.272, 13.801], [-1.441, 5.939, 13.945], [0.777, 10.167, 14.045], [-4.456, 5.028, 14.757], [-2.21, 8.715, 14.74], [-0.292, 1.099, 14.958], [-5.182, 7.738, 15.639], [0.695, 7.559, 15.671], [-3.322, 11.538, 15.643], [-1.061, 3.832, 15.926], [-0.32, 10.347, 16.851], [-2.268, 6.45, 16.838], [-4.232, 14.099, 16.671], [-6.1, 10.418, 16.894], [-1.343, 1.386, 17.874], [0.702, 5.359, 17.921], [-3.252, 9.197, 17.702], [-5.16, 5.348, 17.77], [-4.165, 11.886, 18.816], [-6.164, 7.991, 18.795], [-0.339, 8.003, 18.808], [-2.278, 4.147, 18.848], [-1.348, 10.721, 19.783], [-3.258, 6.893, 19.784], [0.579, 2.971, 19.933], [2.55, 6.844, 19.938], [-0.387, 5.681, 20.883], [1.618, 9.532, 20.882], [-4.336, 9.58, 20.815], [-2.337, 13.466, 20.853]]}, "structure_relaxed_in_r2scan": {"lattice_angstrom": [[3.854, 7.707, 0.0], [-7.707, 7.707, 0.0], [2.367, -3.861, 37.346]], "species": ["In", "In", "In", "In", "Sc", "Sc", "In", "In", "In", "In", "In", "In", "In", "In", "Sc", "Sc", "Sc", "Sc", "P", "P", "P", "P", "P", "P", "Ga", "Ga", "Ga", "Ga", "Ga", "Ga", "P", "P", "P", "P", "P", "P", "Ga", "Ga", "Ga", "Ga", "Ga", "Ga", "P", "P", "P", "P", "P", "P", "Ga", "Ga", "Ga", "Ga", "Ga", "Ga", "P", "P", "P", "P", "P", "P", "Ga", "Ga", "Ga", "Ga", "Ga", "Ga", "P", "P", "P", "P", "P", "P", "Ga", "Ga", "Ga", "Ga", "Ga", "Ga", "P", "P", "P", "P", "P", "P", "Ga", "Ga", "Ga", "Ga", "Ga", "Ga", "P", "P", "P", "P", "P", "P", "Ga", "Ga", "Ga", "Ga", "Ga", "Ga", "P", "P", "P", "P", "P", "P", "Ga", "Ga", "Ga", "Ga", "Ga", "Ga", "Sc", "P", "P", "P", "P", "P", "P", "Sc", "In", "Sc", "Sc", "In", "In", "In", "In", "In", "Sc", "In", "In", "In", "In", "Sc", "Sc", "In", "In", "In", "In", "In", "In", "Sc", "Sc", "In", "In", "In", "In", "In", "In", "Sc", "Sc", "In", "In"], "cartesian_positions_angstrom": [[-5.654, 8.361, -15.486], [-0.057, 8.435, -15.286], [-3.654, 12.258, -15.49], [-1.917, 4.568, -15.096], [2.86, 7.251, -14.643], [1.108, 3.417, -14.595], [-2.852, 7.252, -14.082], [-1.062, 10.964, -13.961], [-1.857, 13.793, -13.291], [1.908, 9.808, -13.441], [-4.01, 9.885, -13.076], [0.084, 6.061, -13.208], [-6.904, 8.764, -12.63], [-4.718, 12.729, -12.595], [-1.836, 3.908, -11.136], [-1.978, 7.75, -11.132], [2.011, 7.797, -11.129], [-1.909, 11.636, -10.983], [0.011, 9.656, -10.406], [-3.718, 5.79, -10.42], [-0.129, 2.046, -10.282], [-3.642, 9.641, -10.276], [-3.926, 13.597, -10.272], [-0.122, 5.865, -10.314], [-5.761, 9.668, -9.046], [-5.701, 5.927, -8.939], [-1.991, 1.912, -8.758], [-1.974, 5.791, -8.769], [1.881, 5.667, -8.887], [-1.801, 9.628, -8.747], [-1.9, 11.638, -7.528], [1.894, 7.642, -7.498], [-5.769, 7.786, -7.554], [-5.79, 11.499, -7.518], [-1.933, 3.85, -7.439], [-1.924, 7.706, -7.413], [0.004, -0.001, -6.164], [0.025, 3.841, -6.126], [0.014, 7.697, -6.1], [-3.872, 3.864, -6.114], [-3.886, 7.718, -6.125], [-3.851, 11.567, -6.164], [0.0, 1.927, -4.769], [0.0, 5.781, -4.769], [0.0, 9.634, -4.769], [-3.854, 5.781, -4.769], [-3.854, 9.634, -4.769], [-3.854, 13.488, -4.769], [-5.781, 5.781, -3.406], [-5.781, 9.634, -3.406], [1.927, 5.781, -3.406], [-1.927, 1.927, -3.406], [-1.927, 5.781, -3.406], [-1.927, 9.634, -3.406], [-5.781, 7.708, -2.044], [1.927, 3.854, -2.044], [1.927, 7.708, -2.044], [-1.927, 3.854, -2.044], [-1.927, 7.708, -2.044], [-1.927, 11.561, -2.044], [-3.854, 3.854, -0.681], [-3.854, 7.708, -0.681], [-3.854, 11.561, -0.681], [0.0, 0.0, -0.681], [0.0, 3.854, -0.681], [0.0, 7.708, -0.681], [-3.854, 5.781, 0.681], [-3.854, 9.634, 0.681], [-3.854, 13.488, 0.681], [0.0, 1.927, 0.681], [0.0, 5.781, 0.681], [0.0, 9.634, 0.681], [1.927, 9.634, 2.044], [-1.927, 5.781, 2.044], [-1.927, 9.634, 2.044], [-5.781, 5.781, 2.044], [-5.781, 9.634, 2.044], [1.927, 5.781, 2.044], [-1.927, 3.854, 3.406], [-1.927, 7.708, 3.406], [-1.927, 11.561, 3.406], [-5.781, 7.708, 3.406], [1.927, 3.854, 3.406], [1.927, 7.708, 3.406], [0.0, 0.0, 4.769], [0.0, 3.854, 4.769], [0.0, 7.708, 4.769], [-3.854, 3.854, 4.769], [-3.854, 7.708, 4.769], [-3.854, 11.561, 4.769], [-0.018, 1.933, 6.11], [-0.005, 5.788, 6.136], [0.054, 9.625, 6.149], [-3.855, 5.779, 6.116], [-3.838, 9.64, 6.141], [-3.915, 13.485, 6.121], [-1.967, 13.419, 7.406], [-5.815, 9.69, 7.446], [-1.93, 5.837, 7.5], [-1.878, 9.593, 7.493], [1.888, 5.775, 7.553], [-1.872, 1.943, 7.566], [-5.83, 7.688, 8.684], [-1.918, 11.53, 8.809], [-1.884, 3.924, 8.854], [-1.784, 7.725, 8.896], [1.854, 3.844, 8.904], [2.069, 7.696, 8.955], [-3.915, 7.582, 9.862], [-3.878, 11.285, 10.125], [-3.817, 4.004, 10.163], [-3.675, 15.008, 10.223], [-0.043, 4.066, 10.345], [1.216, 8.023, 11.124], [-1.791, 7.783, 11.582], [-4.007, 9.366, 11.548], [-3.729, 5.903, 11.535], [-0.147, 9.873, 11.616], [-3.626, 13.048, 11.647], [0.206, 6.029, 11.826], [3.269, 8.171, 12.415], [-5.732, 7.133, 12.613], [-0.35, 3.076, 12.715], [-2.272, 11.004, 12.77], [2.331, 5.885, 13.459], [-5.35, 10.343, 13.769], [-1.375, 5.897, 13.973], [0.77, 10.156, 14.038], [-4.431, 5.021, 14.738], [-2.16, 8.7, 14.741], [-0.272, 1.122, 14.965], [-5.166, 7.743, 15.625], [0.702, 7.523, 15.645], [-3.312, 11.517, 15.648], [-1.082, 3.793, 15.997], [-0.294, 10.304, 16.869], [-2.225, 6.438, 16.855], [-4.208, 14.106, 16.662], [-6.101, 10.397, 16.888], [-1.333, 1.342, 17.91], [0.722, 5.359, 17.949], [-3.221, 9.186, 17.712], [-5.16, 5.324, 17.747], [-4.208, 11.883, 18.838], [-6.098, 8.002, 18.8], [-0.356, 7.99, 18.866], [-2.293, 4.125, 18.888], [-1.384, 10.739, 19.817], [-3.273, 6.875, 19.8], [0.575, 2.958, 19.933], [2.533, 6.85, 19.994], [-0.455, 5.663, 20.94], [1.576, 9.528, 20.917], [-4.348, 9.578, 20.856], [-2.379, 13.481, 20.878]]}}], "notes_on_the_results": {"notes": ["in cells 1, 2 and 3 the two interfaces together are rich in the semiconductor's anions, as the search could choose among a face's endings and add atoms; a real contact with fewer to draw on could have another barrier", "in 1 of its 3 cells the two crystals have mixed, so the interface isn't abrupt: the barrier there is that of the mixed layer found, and not of the contact's own crystal and face, and the interface energy includes the heat of that reaction, as far as this thin cell and short search let it go", "the search could add or remove atoms at the chemical potentials given, as if from a reservoir, and the interface energy includes what that gained; had the two crystals been their only source, with pure elements left over, the same cells would give 1.09 J/m², or less if those elements reacted in turn"]}, "run_times": ["structure search with the learned potential PET-MAD, 3 runs (140 to 157 atoms): 592 to 649 s each on 16 vCPUs (AMD EPYC).", "r²SCAN relaxation in our DFT code, 3 runs (140 to 157 atoms): 93 to 168 s each on 16 vCPUs (AMD EPYC, Intel Xeon).", "r²SCAN single point in our DFT code (140 atoms): 849 s on 16 vCPUs (AMD EPYC).", "r²SCAN single point in our DFT code (157 atoms): 132 s on 16 vCPUs (AMD EPYC).", "r²SCAN single point in our DFT code (155 atoms): 127 s on 60 vCPUs (AMD EPYC)."]}